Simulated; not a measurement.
{"formula": "PbCd2Ni6Te3O18", "space_group": "P6_3/m", "property": "band gap", "method": {"name": "HSE06, without phonons or spin–orbit coupling, but for the values that name the coupling", "program": "dft", "known_error": "In our tests on 44 magnetic insulators of 3d metals, HSE06 missed the measured gap, mostly an edge of absorption, by 0.7 eV on average, and was usually too wide."}, "notes": ["Excitations within a partly filled d shell can absorb light far below this gap.", "That is with the moments along c, and is only an estimate, since a magnet's band edges may be other states in the two methods.", "The remaining notes are on the crystal's structure and ground state.", "r²SCAN+U can choose the wrong magnetic order, or give one to a crystal that really has none."], "values": {"band_gap_eV": 3.52, "gap_type": "indirect", "valence_top_at": "K", "conduction_bottom_at": "Γ", "least_direct_gap_eV": 3.59, "least_direct_gap_at": "Γ", "band_gap_with_spin_orbit_eV": 3.52, "sizes_of_the_largest_moments_within_atomic_spheres_μB": {"Ni": 1.7}}, "structure": {"cell": {"a": 9.387, "c": 8.925}, "sites": [["Pb", "2b", 0, 0, 0], ["Cd", "4f", "1/3", "2/3", 0.064], ["Ni", "12i", 0.0094, 0.3585, 0.0887], ["Te", "6h", 0.3598, 0.3364, 0.25], ["O", "6h", 0.1283, 0.5485, 0.25], ["O", "6h", 0.2941, 0.1083, 0.25], ["O", "12i", 0.1015, 0.7963, 0.0919], ["O", "12i", 0.1237, 0.5174, 0.5894]], "relaxed_in": "r²SCAN+U (U = 2.4 eV on Ni)", "starting_structure": "a calculated one from the Materials Project"}, "ground_state": {"method": "r²SCAN+U", "program": "dft", "energy_above_hull_meV_per_atom": 0, "band_gap_eV": 2.54, "band_gap_with_spin_orbit_eV": 2.54, "magnetic_order": "antiferromagnetic"}, "notes_on_the_results": {"notes": ["Spin–orbit coupling doesn't change the gap in r²SCAN+U on this structure, and so is taken not to change HSE06's."]}, "run_times": {"this_property": ["HSE06 single point with band energies (60 atoms, 2×2×2 k-mesh, bands at 3 k-points, spin-polarised): 3.3 min on 32 vCPUs (Intel Xeon)."]}}